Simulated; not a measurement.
{"material": "amorphous La₀.₇Al₀.₃O₀.₉₁N₀.₃₉ on monolayer MoTe₂", "family": "amorphous insulators on monolayer channels", "design": {"channel": "MoTe2", "host": "La", "guest": "Al", "share": 0.3, "nitrogen": 0.3}, "what": "one periodic stack of amorphous La₀.₇Al₀.₃O₀.₉₁N₀.₃₉ and monolayer MoTe₂, with two interfaces", "formula": "Al18La42Mo12H8N24O58Te24", "method": "A stack is periodic, with one perfect trigonal prismatic sheet of 12 formula units between the two faces of a film of the insulator. The film was melted and quenched alone by the learned potential PET-MAD, with every mass set to 25 u, and four hydrogens on each face, which extra anions balance (two H₂O in an oxide). Restraints kept it within 21 Å, the anions apart, and each hydrogen on an anion near its face. That potential, with D3's dispersion, laid the sheet on the film and set the stack's height. Then r²SCAN+rVV10 relaxed its atoms for up to about eight steps at Γ, and r²SCAN at one other k-point lined up the sheet and the film's middle by the potentials at their atoms. The insulator's edges are medians over 6 cells of the glass alone, which PET-MAD quenched and r²SCAN relaxed. They are from PBE0 with 1/ε∞ of exact exchange, in one snapshot of PET-MAD's zero-point and 300 K vibrations. The sheet is cut from the 2H crystal, as r²SCAN+rVV10 relaxes that. Its edges are the free sheet's in HSE06, each moved as spin–orbit coupling moves r²SCAN's. The code is our DFT code, but for the crystal, the spin–orbit shifts and the glass's ε∞, which are VASP's.", "check_against_measurements": {"summary": "This method failed its check, against 20 barriers for holes by photoemission on MoS₂ and WS₂ of one or more layers. A change of insulator was 1.31 eV off (root mean square), where 0.5 was allowed and predicting no change gives 1.28. The values were 1.0 eV off, and the worst, one each of TiO₂ and ZnO, 2.5 eV. Three changes of channel on silica were 0.95 eV off, against 0.57. Six conduction edges by internal photoemission were from 0.4 eV too low to 1.4 eV too high. These figures are from before hydrogen was tethered to the anions in the melt. The channel's gap, which the barrier for electrons subtracts, is unchecked, as are the density, the permittivity and the bonds.", "properties": {}}, "caveats": ["The barriers rest on the dipoles of the film's faces, which the potential and the assumed amount of hydrogen set, and the standard errors leave that out. The potential feels no long-range field, and nothing keeps a film unpolarised. So a stack's barriers are for the film's middle, between faces whose own can differ by 2 eV. An insulator that is grown on a sheet may meet it quite differently, and its screening of the sheet's gap isn't included.", "A stack has a gap if r²SCAN gives it over 0.3 eV at its one k-point. The others are averaged in, and the mean is unsound if they are the majority.", "By our own rule, a cell is partly crystallised if its cations' strongest Bragg peak is over half a perfect crystal's. Glassy ones have 0.15 to 0.4 of it, and some lie between.", "The hybrid's gaps of these glasses can miss those of real films by about 2 eV either way. Silica's is 9.9 eV against a measured 8.9 (Afanas'ev and Stesmans, 2000).", "The quick quench leaves defects in some films, such as molecules of water, or silicon with under four anions."], "this_stack": {"electron_barrier_ev": null, "hole_barrier_ev": null, "r2scan_gap_at_one_k_point_ev": 0.273}, "mean_of_all_stacks": {"electron_barrier_ev": null, "hole_barrier_ev": null, "percent_with_a_gap": 25.0}, "partly_crystallised": false, "strongest_bragg_peak_of_the_cations": 0.188, "closest_pair_across_without_hydrogen": {"atoms": "Te–O", "angstrom": 2.56}, "hydrogens_on_no_anion": 0, "oxygens_with_two_or_more_hydrogens": 0, "quench_ps": 15.6, "structure_from_learned_potential": {"lattice_angstrom": [[12.271, 0.0, 0.0], [-6.135, 10.627, 0.0], [0.0, 0.0, 26.27]], "sites_fractional": [["Mo", 0.1881, 0.6684, 0.0703], ["Te", 0.8506, 0.3373, 0.0017], ["Te", 0.8515, 0.3357, 0.1374], ["Mo", 0.3529, 0.0027, 0.07], ["Te", 0.0157, 0.6671, 0.0056], ["Te", 0.0168, 0.6675, 0.1376], ["Mo", 0.1844, 0.17, 0.0694], ["Te", 0.8527, 0.8346, 0.0003], ["Te", 0.8489, 0.8339, 0.1394], ["Mo", 0.3429, 0.4981, 0.0667], ["Te", 0.0177, 0.1682, 0.0013], ["Te", 0.0185, 0.1707, 0.1375], ["Mo", 0.5177, 0.8369, 0.0705], ["Te", 0.1805, 0.5034, 0.9985], ["Te", 0.1838, 0.5005, 0.1386], ["Mo", 0.5168, 0.3352, 0.0681], ["Te", 0.1844, 0.0016, 0.0023], ["Te", 0.1852, 0.0041, 0.138], ["Mo", 0.6863, 0.669, 0.0685], ["Te", 0.3486, 0.3338, 0.9988], ["Te", 0.3509, 0.3374, 0.1362], ["Mo", 0.8538, 0.0004, 0.0703], ["Te", 0.5172, 0.6696, 0.0005], ["Te", 0.5107, 0.6631, 0.1333], ["Mo", 0.6827, 0.1706, 0.0697], ["Te", 0.3541, 0.8369, 0.0027], ["Te", 0.3523, 0.8365, 0.1393], ["Mo", 0.8457, 0.4996, 0.0701], ["Te", 0.5163, 0.1677, 1.0], ["Te", 0.5181, 0.1711, 0.138], ["Mo", 0.0155, 0.8372, 0.071], ["Te", 0.6843, 0.5015, 0.9997], ["Te", 0.6807, 0.5005, 0.1374], ["Mo", 0.0191, 0.3379, 0.069], ["Te", 0.6864, 0.0024, 0.0044], ["Te", 0.6867, 0.0042, 0.1385], ["Al", 0.1971, 0.5206, 0.6428], ["N", 0.6756, 0.8886, 0.3255], ["N", 0.9597, 0.7739, 0.5117], ["O", 0.8393, 0.2662, 0.2457], ["O", 0.1338, 0.8872, 0.425], ["Al", 0.8559, 0.609, 0.6777], ["O", 0.9386, 0.6212, 0.7345], ["N", 0.3503, 0.931, 0.6275], ["La", 0.2612, 0.061, 0.6667], ["O", 0.7273, 0.1577, 0.5483], ["Al", 0.4589, 0.9068, 0.6706], ["La", 0.8129, 0.1238, 0.3001], ["O", 0.229, 0.1695, 0.745], ["O", 0.3601, 0.3224, 0.5621], ["La", 0.3663, 0.0998, 0.2737], ["O", 0.0157, 0.6181, 0.4332], ["N", 0.0415, 0.446, 0.7753], ["La", 0.5241, 0.1095, 0.5788], ["O", 0.4211, 0.5654, 0.5186], ["O", 0.6994, 0.5351, 0.2952], ["O", 0.7051, 0.1523, 0.8934], ["O", 0.5145, 0.9252, 0.5195], ["N", 0.9396, 0.6385, 0.6177], ["La", 0.9403, 0.2735, 0.5728], ["La", 0.4274, 0.5712, 0.4201], ["O", 0.9732, 0.0648, 0.4864], ["La", 0.6918, 0.2075, 0.4645], ["La", 0.0931, 0.7578, 0.3477], ["O", 0.4601, 0.163, 0.7653], ["O", 0.6706, 0.5915, 0.5747], ["O", 0.4384, 0.1399, 0.3591], ["O", 0.427, 0.8923, 0.7374], ["O", 0.46, 0.1225, 0.4815], ["N", 0.1876, 0.6318, 0.5945], ["La", 0.1843, 0.2256, 0.867], ["O", 0.2033, 0.4666, 0.4027], ["N", 0.2652, 0.5765, 0.71], ["O", 0.7304, 0.4039, 0.4497], ["Al", 0.3063, 0.4355, 0.5593], ["O", 0.8693, 0.7369, 0.3682], ["N", 0.6079, 0.042, 0.3996], ["La", 0.4563, 0.8235, 0.3091], ["La", 0.1426, 0.1444, 0.5394], ["N", 0.3412, 0.5158, 0.6199], ["O", 0.8178, 0.9468, 0.8673], ["La", 0.7969, 0.8049, 0.2972], ["La", 0.7378, 0.9787, 0.5169], ["O", 0.0799, 0.9898, 0.8548], ["Al", 0.5957, 0.6279, 0.5232], ["O", 0.9846, 0.0177, 0.7024], ["O", 0.1052, 0.3021, 0.7198], ["La", 0.2581, 0.0983, 0.3971], ["La", 0.6702, 0.7144, 0.7472], ["N", 0.1431, 0.3489, 0.534], ["O", 0.0005, 0.1215, 0.799], ["La", 0.4204, 0.3502, 0.7701], ["La", 0.8766, 0.8181, 0.5889], ["La", 0.4439, 0.5882, 0.8565], ["Al", 0.5809, 0.1363, 0.35], ["Al", 0.4162, 0.6156, 0.6777], ["O", 0.2471, 0.2009, 0.3081], ["O", 0.6926, 0.9104, 0.7397], ["La", 0.5348, 0.1844, 0.8499], ["O", 0.8935, 0.8371, 0.7839], ["N", 0.3591, 0.5945, 0.2843], ["O", 0.5997, 0.5507, 0.8098], ["Al", 0.0912, 0.0667, 0.3103], ["La", 0.1575, 0.7024, 0.736], ["N", 0.0188, 0.4191, 0.6479], ["La", 0.4841, 0.4626, 0.2787], ["Al", 0.977, 0.8728, 0.7225], ["Al", 0.0791, 0.1537, 0.7382], ["O", 0.6067, 0.3343, 0.5554], ["O", 0.918, 0.2933, 0.4569], ["La", 0.5332, 0.4292, 0.6283], ["Al", 0.0725, 0.759, 0.469], ["Al", 0.1949, 0.4489, 0.7573], ["O", 0.6269, 0.0318, 0.8095], ["O", 0.0475, 0.059, 0.3769], ["O", 0.4808, 0.7768, 0.4025], ["N", 0.8274, 0.2108, 0.72], ["La", 0.8045, 0.5304, 0.5267], ["La", 0.4805, 0.3266, 0.4897], ["O", 0.3033, 0.8362, 0.3555], ["O", 0.1453, 0.9528, 0.3079], ["N", 0.6242, 0.6798, 0.2403], ["N", 0.5054, 0.785, 0.6559], ["La", 0.6967, 0.5235, 0.3854], ["O", 0.0404, 0.5499, 0.3224], ["O", 0.5087, 0.2931, 0.2505], ["La", 0.4254, 0.7427, 0.5744], ["O", 0.6019, 0.0586, 0.6576], ["N", 0.951, 0.0288, 0.2724], ["Al", 0.9818, 0.3489, 0.7112], ["La", 0.0635, 0.2406, 0.4273], ["O", 0.8733, 0.0216, 0.59], ["O", 0.4764, 0.2244, 0.6524], ["La", 0.7967, 0.5218, 0.7963], ["La", 0.1005, 0.5265, 0.8568], ["Al", 0.9416, 0.968, 0.8238], ["La", 0.0243, 0.7782, 0.8872], ["N", 0.1675, 0.7617, 0.8235], ["La", 0.4002, 0.9123, 0.443], ["N", 0.2806, 0.4311, 0.8131], ["N", 0.3689, 0.2421, 0.8486], ["Al", 0.009, 0.537, 0.6062], ["O", 0.7073, 0.47, 0.6928], ["O", 0.6554, 0.7827, 0.5452], ["La", 0.9106, 0.4159, 0.3884], ["La", 0.726, 0.3647, 0.2624], ["O", 0.4149, 0.9644, 0.8672], ["O", 0.1189, 0.9839, 0.5983], ["O", 0.5031, 0.5476, 0.7048], ["La", 0.5789, 0.9212, 0.8827], ["O", 0.2585, 0.2234, 0.4605], ["La", 0.1599, 0.8093, 0.5814], ["N", 0.9484, 0.4579, 0.5438], ["La", 0.1244, 0.5315, 0.4957], ["O", 0.4915, 0.4744, 0.3645], ["Al", 0.6406, 0.9088, 0.3919], ["O", 0.8453, 0.7553, 0.6843], ["O", 0.0142, 0.3041, 0.8813], ["N", 0.9177, 0.5528, 0.8721], ["Al", 0.5567, 0.8985, 0.7686], ["O", 0.3425, 0.7021, 0.8824], ["O", 0.9813, 0.277, 0.3505], ["O", 0.5414, 0.0545, 0.2895], ["O", 0.7133, 0.3122, 0.7995], ["O", 0.7405, 0.9015, 0.4367], ["O", 0.2101, 0.7682, 0.4971], ["La", 0.6383, 0.234, 0.7105], ["O", 0.1923, 0.81, 0.9252], ["N", 0.6126, 0.5609, 0.464], ["La", 0.7772, 0.0275, 0.6704], ["N", 0.1375, 0.8971, 0.7247], ["N", 0.7187, 0.2979, 0.3459], ["La", 0.844, 0.2062, 0.8093], ["O", 0.5382, 0.7735, 0.8114], ["La", 0.9157, 0.8807, 0.4356], ["La", 0.2549, 0.0015, 0.7965], ["Al", 0.286, 0.8099, 0.8746], ["La", 0.1511, 0.4531, 0.3115], ["H", 0.373, 0.6101, 0.2457], ["H", 0.6666, 0.665, 0.2099], ["H", 0.9689, 0.0417, 0.2343], ["H", 0.5869, 0.7315, 0.2268], ["H", 0.847, 0.9613, 0.9021], ["H", 0.8584, 0.4941, 0.8998], ["H", 0.9765, 0.281, 0.9146], ["H", 0.7412, 0.196, 0.9249]]}, "structure_after_r2scan": {"lattice_angstrom": [[12.271, 0.0, 0.0], [-6.135, 10.627, 0.0], [0.0, 0.0, 26.27]], "sites_fractional": [["Mo", 0.207, 0.679, 0.0731], ["Te", 0.8574, 0.3449, 0.0016], ["Te", 0.8579, 0.3445, 0.1476], ["Mo", 0.3402, 0.9945, 0.0733], ["Te", 0.0199, 0.6755, 0.0134], ["Te", 0.0205, 0.6737, 0.1357], ["Mo", 0.2057, 0.1783, 0.0739], ["Te", 0.8568, 0.8447, 0.0035], ["Te", 0.8531, 0.8395, 0.1454], ["Mo", 0.3365, 0.4932, 0.0714], ["Te", 0.0223, 0.1774, 0.0125], ["Te", 0.0251, 0.1811, 0.1366], ["Mo", 0.5251, 0.8627, 0.075], ["Te", 0.187, 0.5129, 0.0007], ["Te", 0.1904, 0.5119, 0.145], ["Mo", 0.5201, 0.3598, 0.0718], ["Te", 0.1905, 0.0112, 0.0022], ["Te", 0.1899, 0.0118, 0.1454], ["Mo", 0.7025, 0.6755, 0.0725], ["Te", 0.3524, 0.3416, 0.0002], ["Te", 0.3566, 0.3466, 0.1445], ["Mo", 0.8419, 0.9951, 0.0756], ["Te", 0.5216, 0.6788, 0.0098], ["Te", 0.5177, 0.6755, 0.1328], ["Mo", 0.712, 0.1794, 0.0745], ["Te", 0.3592, 0.8468, 0.0023], ["Te", 0.3564, 0.8448, 0.1458], ["Mo", 0.8363, 0.4915, 0.072], ["Te", 0.526, 0.1771, 0.0115], ["Te", 0.5257, 0.1787, 0.1342], ["Mo", 0.0232, 0.8603, 0.0747], ["Te", 0.6874, 0.5101, 0.0003], ["Te", 0.6874, 0.5065, 0.1433], ["Mo", 0.0229, 0.3626, 0.0735], ["Te", 0.6924, 0.0101, 0.0046], ["Te", 0.6921, 0.0132, 0.1476], ["Al", 0.1949, 0.5247, 0.6408], ["N", 0.6914, 0.8873, 0.3239], ["N", 0.9649, 0.778, 0.5066], ["O", 0.8196, 0.2325, 0.2334], ["O", 0.1507, 0.8885, 0.4193], ["Al", 0.8572, 0.6152, 0.6752], ["O", 0.944, 0.6318, 0.7313], ["N", 0.3467, 0.9493, 0.6266], ["La", 0.2534, 0.066, 0.6652], ["O", 0.7214, 0.1544, 0.5443], ["Al", 0.4539, 0.9169, 0.6675], ["La", 0.8314, 0.1261, 0.2988], ["O", 0.2169, 0.1774, 0.764], ["O", 0.3468, 0.3147, 0.5657], ["La", 0.3602, 0.0613, 0.2704], ["O", 0.0107, 0.6188, 0.4279], ["N", 0.0391, 0.4535, 0.7739], ["La", 0.5182, 0.1011, 0.5702], ["O", 0.4194, 0.5556, 0.5176], ["O", 0.6745, 0.4977, 0.3023], ["O", 0.7092, 0.1558, 0.8925], ["O", 0.5032, 0.9311, 0.5139], ["N", 0.9393, 0.6439, 0.6147], ["La", 0.9326, 0.2784, 0.5705], ["La", 0.4249, 0.5577, 0.4217], ["O", 0.9678, 0.0649, 0.4816], ["La", 0.676, 0.1946, 0.4582], ["La", 0.0779, 0.7509, 0.3426], ["O", 0.4589, 0.1637, 0.7724], ["O", 0.6732, 0.5989, 0.5729], ["O", 0.4198, 0.0763, 0.3579], ["O", 0.4264, 0.8997, 0.7348], ["O", 0.4488, 0.1286, 0.4717], ["N", 0.1865, 0.6381, 0.594], ["La", 0.1917, 0.2357, 0.8566], ["O", 0.2004, 0.477, 0.4129], ["N", 0.2622, 0.5812, 0.708], ["O", 0.7251, 0.3982, 0.4478], ["Al", 0.2998, 0.4321, 0.56], ["O", 0.8684, 0.74, 0.362], ["N", 0.6034, 0.0197, 0.3986], ["La", 0.4644, 0.8011, 0.3042], ["La", 0.1286, 0.1421, 0.5403], ["N", 0.34, 0.5209, 0.6187], ["O", 0.8112, 0.928, 0.8701], ["La", 0.8, 0.8012, 0.2905], ["La", 0.7412, 0.9824, 0.5118], ["O", 0.0768, 0.9879, 0.8556], ["Al", 0.5972, 0.6344, 0.5224], ["O", 0.9967, 0.0269, 0.7007], ["O", 0.0988, 0.3039, 0.7212], ["La", 0.2764, 0.1146, 0.3977], ["La", 0.6745, 0.7199, 0.7437], ["N", 0.1366, 0.3512, 0.5347], ["O", 0.9794, 0.1135, 0.7992], ["La", 0.4302, 0.3523, 0.7645], ["La", 0.8763, 0.8214, 0.5872], ["La", 0.453, 0.5876, 0.852], ["Al", 0.5742, 0.1011, 0.3455], ["Al", 0.4137, 0.6254, 0.6755], ["O", 0.2643, 0.1868, 0.3056], ["O", 0.6882, 0.9131, 0.7318], ["La", 0.5363, 0.1981, 0.8548], ["O", 0.8948, 0.8406, 0.7818], ["N", 0.3536, 0.5645, 0.2877], ["O", 0.6098, 0.5567, 0.8048], ["Al", 0.1017, 0.0609, 0.3067], ["La", 0.1614, 0.7078, 0.7329], ["N", 0.017, 0.4238, 0.6464], ["La", 0.4538, 0.4063, 0.2904], ["Al", 0.98, 0.8782, 0.7214], ["Al", 0.0708, 0.1557, 0.7416], ["O", 0.5905, 0.3252, 0.5589], ["O", 0.9035, 0.2757, 0.4529], ["La", 0.526, 0.4386, 0.629], ["Al", 0.0764, 0.7608, 0.4641], ["Al", 0.1931, 0.4547, 0.7553], ["O", 0.6293, 0.032, 0.8068], ["O", 0.0622, 0.0629, 0.3729], ["O", 0.4814, 0.7598, 0.3961], ["N", 0.8225, 0.2177, 0.7188], ["La", 0.8038, 0.5325, 0.5251], ["La", 0.4731, 0.3305, 0.4917], ["O", 0.2744, 0.7607, 0.3405], ["O", 0.1398, 0.9379, 0.2972], ["N", 0.6029, 0.6395, 0.2447], ["N", 0.4937, 0.7925, 0.6511], ["La", 0.699, 0.529, 0.3894], ["O", 0.9897, 0.539, 0.3157], ["O", 0.5036, 0.2623, 0.2526], ["La", 0.4223, 0.7439, 0.5699], ["O", 0.597, 0.0698, 0.6552], ["N", 0.9623, 0.0308, 0.2692], ["Al", 0.978, 0.3553, 0.7099], ["La", 0.0647, 0.2439, 0.425], ["O", 0.8776, 0.0284, 0.5862], ["O", 0.447, 0.26, 0.6778], ["La", 0.8074, 0.5313, 0.795], ["La", 0.1075, 0.5308, 0.8545], ["Al", 0.9374, 0.9644, 0.8251], ["La", 0.0331, 0.7802, 0.8903], ["N", 0.1709, 0.765, 0.8273], ["La", 0.3896, 0.9013, 0.4349], ["N", 0.2778, 0.4457, 0.8124], ["N", 0.3936, 0.2797, 0.8532], ["Al", 0.0088, 0.5422, 0.6042], ["O", 0.7093, 0.4792, 0.6923], ["O", 0.6446, 0.7866, 0.5437], ["La", 0.8994, 0.4082, 0.388], ["La", 0.7215, 0.3522, 0.266], ["O", 0.4181, 0.9733, 0.87], ["O", 0.1095, 0.9809, 0.5969], ["O", 0.5028, 0.56, 0.7028], ["La", 0.5828, 0.9223, 0.8786], ["O", 0.2533, 0.2263, 0.462], ["La", 0.158, 0.8129, 0.5776], ["N", 0.9485, 0.4638, 0.5412], ["La", 0.1291, 0.5356, 0.495], ["O", 0.4665, 0.416, 0.3783], ["Al", 0.6413, 0.8924, 0.3901], ["O", 0.8506, 0.7639, 0.6814], ["O", 0.0221, 0.309, 0.8815], ["N", 0.922, 0.5575, 0.8745], ["Al", 0.5568, 0.9016, 0.7642], ["O", 0.3656, 0.7204, 0.8847], ["O", 0.999, 0.2975, 0.346], ["O", 0.5328, 0.0207, 0.2849], ["O", 0.7108, 0.3201, 0.7993], ["O", 0.7371, 0.8836, 0.436], ["O", 0.2114, 0.7665, 0.4932], ["La", 0.6309, 0.2388, 0.7122], ["O", 0.2014, 0.8053, 0.9304], ["N", 0.6194, 0.5707, 0.4638], ["La", 0.7748, 0.039, 0.6661], ["N", 0.1419, 0.9045, 0.725], ["N", 0.713, 0.2616, 0.3432], ["La", 0.8424, 0.2149, 0.8086], ["O", 0.5408, 0.7759, 0.8058], ["La", 0.9241, 0.8863, 0.4312], ["La", 0.2556, 0.9999, 0.7967], ["Al", 0.295, 0.8158, 0.877], ["La", 0.166, 0.5088, 0.3255], ["H", 0.4172, 0.5833, 0.2593], ["H", 0.6586, 0.6237, 0.2201], ["H", 0.9852, 0.0566, 0.2319], ["H", 0.5777, 0.6933, 0.2232], ["H", 0.8439, 0.9448, 0.9044], ["H", 0.8616, 0.4949, 0.9011], ["H", 0.9835, 0.2758, 0.9141], ["H", 0.7534, 0.1994, 0.9229]]}, "definitions": "The barrier for holes is the channel's valence edge less the insulator's, and that for electrons is the insulator's conduction edge less the channel's. By our own rule, the glass's valence edge passes over one filled level for every 20 anions, which in oxides usually puts it 0.2 to 0.7 eV under the highest, and with nitrogen can put it further. Its conduction edge passes over up to as many empty levels that are spread over fewer than ten atoms.", "notes_on_the_results": {"why_null": "Most of this design's stacks have no gap, so charge can cross their interfaces and pin the line-up. The mean barriers are left null, as are those of each stack with no gap."}, "run_times": ["r²SCAN and HSE06 on the channel in our DFT code, 2 runs (3 to 12 atoms): 17 to 235 s each on 16 vCPUs (AMD EPYC, Intel Xeon).", "melt, quench and vibrations of the glass with PET-MAD, 6 runs (99 atoms): 1,739 to 2,345 s each on 4 vCPUs (AMD EPYC).", "r²SCAN relaxation of the glass in our DFT code, 6 runs (99 atoms): 188 to 431 s each on 16 vCPUs (AMD EPYC).", "levels of the glass in our DFT code, once with HSE06 and twice with dielectric-dependent PBE0, 6 runs (99 atoms): 230 to 363 s each on 16 vCPUs (AMD EPYC).", "melt and quench of the film with PET-MAD, 16 runs (150 atoms): 1,892 to 2,724 s each on 4 vCPUs (AMD EPYC).", "relaxation of the sheet on the film with PET-MAD and D3, 16 runs (186 atoms): 389 to 907 s each on 4 vCPUs (AMD EPYC).", "r²SCAN+rVV10 relaxation of the stack in our DFT code, 16 runs (186 atoms): 154 to 288 s each on 16 vCPUs (AMD EPYC, Intel Xeon)."]}